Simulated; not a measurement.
{"formula": "Cs2NaNdBr6", "space_group": "Fm-3m", "property": "relaxed structure and formation energy", "method": {"name": "r²SCAN+rVV10", "program": "our DFT code"}, "notes": ["A learned potential took the relaxation's first steps, and DFT finished it. No distortion of lower symmetry was looked for, except any that an order of spins or orbitals brings, so the crystal may be unstable against one.", "The hull is built from a list of measured and predicted phases of these elements, in the same method. Most of those were relaxed by a learned potential and then loosely by DFT, which in a few left the potential's cell as it was.", "The formation energy is relative to bcc Cs, bcc Na, double hcp Nd and solid Br₂.", "Our list of phases has no other structure of this formula, so none was compared.", "The relaxed crystal is itself among the listed phases, one from the Materials Project.", "Nd is calculated as trivalent, with its 4f electrons held in the core, so their moment and levels are left out. Its PAW file is pslibrary's, regenerated with an added f projector that was set by agreement with VASP.", "Holding 4f in the core leaves false steps in formation energy from one lanthanide to the next. The energy above the hull mostly cancels these steps. A frozen 4f shell overstates the lanthanides' contraction. In our r²SCAN tests against measured cells, insulators' volumes were typically 2% too large with Pr or Nd and 1 to 2% too small with Dy to Tm, against 0.5% too large with Y, La or Lu.", "The gap in r²SCAN+rVV10 is usually too narrow, but the 4f levels that are left out, above all Pr's and Tb's, can really lie inside a wide gap, and make the real one narrower still."], "structure": {"cell": {"a": 11.378}, "sites": [["Cs", "8c", 0.25, 0.25, 0.25], ["Na", "4a", 0, 0, 0], ["Nd", "4b", 0.5, 0.5, 0.5], ["Br", "24e", 0.249, 0, 0]], "relaxed_in": "r²SCAN+rVV10", "before_relaxation": {"source": "a calculated one from the Materials Project", "space_group": "Fm-3m", "cell": {"a": 11.67}, "sites": [["Cs", "8c", 0.25, 0.25, 0.25], ["Na", "4a", 0, 0, 0], ["Nd", "4b", 0.5, 0.5, 0.5], ["Br", "24e", 0.2525, 0, 0]]}}, "values": {"formation_energy_eV_per_atom": -2.083, "energy_above_hull_meV_per_atom": 9, "band_gap_eV": 4.58, "gap_is_direct": true, "least_direct_gap_eV": 4.58, "density_g_per_cm3": 4.12, "volume_Å3_per_atom": 36.82, "magnetic_order_without_4f_moments": "none", "dimensions_of_bonding": 3, "is_polar": false, "nearest_neighbours_Å": {"Na–Br": 2.83, "Nd–Br": 2.86, "Cs–Br": 4.02}, "neighbours": {"Cs": "12 Br at 4.02 Å [CsBr₁₂ cuboctahedron]", "Na": "6 Br at 2.83 Å [NaBr₆ octahedron]", "Nd": "6 Br at 2.86 Å [NdBr₆ octahedron]", "Br": "1 Na at 2.83 Å, 1 Nd at 2.86 Å and 4 Cs at 4.02 Å"}, "lowest_mixture_of_other_formulas": [{"formula": "Cs2NdBr5", "space_group": "Pnma", "share_of_atoms": 0.8, "formation_energy_eV_per_atom": -2.165, "structure_is_by_analogy": true}, {"formula": "NaBr", "space_group": "Fm-3m", "share_of_atoms": 0.2, "formation_energy_eV_per_atom": -1.8, "structure_is_from": "the Materials Project"}], "energy_above_that_mixture_meV_per_atom": 9}, "notes_on_the_results": {"notes": ["Through its 6 Br, Na shares corners with 6 Nd. Through its 6 Br, Nd shares corners with 6 Na. That count leaves out Cs.", "No moments survive from a start with parallel spins.", "The band gap is direct, at Γ."], "on_the_method": {"known_error": "On compounds with a large volume per atom in our tests, it missed measured formation enthalpies by 0.06 eV per atom and volumes by 1.7% on average. Its competing phases and elements may have used any of our builds. Put on one zero, their energies agreed within 0.13 meV per atom in nine of ten, but about one magnetic run in fifty ended in another state."}}, "run_times": {"relaxation_and_ground_state": ["The learned potential PET-OMat, first guess at the structure, which DFT may not use (10 atoms): 8 s on 4 vCPUs (AMD EPYC).", "Our DFT code, r²SCAN+rVV10 single point (10 atoms, 3×3×3 k-mesh, spin-polarised): 13 s on 4 vCPUs (Intel Xeon).", "Our DFT code, r²SCAN+rVV10 relaxation (10 atoms, 3×3×3 k-mesh, 5 steps): 10 s on 4 vCPUs (Intel Xeon).", "Our DFT code, r²SCAN+rVV10 relaxation (10 atoms, 5×5×5 k-mesh, 2 steps): 7 s on 16 vCPUs (Intel Xeon).", "Our DFT code, r²SCAN+rVV10 single point with band energies, 2 runs (10 atoms, 3×3×3 k-mesh): 7 s (bands at 2 k-points) and 11 s (bands at 22 k-points) on 4 vCPUs (Intel Xeon).", "Together these used 5.1 vCPU-minutes."]}}